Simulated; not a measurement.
{"formula": "Sr4Zn3Sb8", "space_group": "I-42m", "property": "relaxed structure and formation energy", "method": {"name": "r²SCAN+rVV10", "program": "dft"}, "notes": ["A learned potential took the relaxation's first steps, and DFT finished it. No distortion of lower symmetry was looked for, except any that an order of spins or orbitals brings, so the crystal may be unstable against one.", "The values with spin–orbit coupling rest on a further run, with no atom moved. All the others leave it out.", "The hull is built from a list of measured and predicted phases of these elements, in the same method. Most of those were relaxed by a learned potential and then loosely by DFT, which in a few left the potential's cell as it was.", "The states at the Fermi level are averaged over about 0.1 eV.", "A label such as Zn1 counts that element's sites, in the structure's order.", "The formation energy is relative to fcc Sr (ferromagnetic in r²SCAN+rVV10, unlike the real metal; the moments lower that metal by about 8 meV per Sr atom), hcp Zn and rhombohedral Sb.", "Our list of phases has no other structure of this formula, so none was compared."], "structure": {"cell": {"a": 6.158, "c": 22.743}, "sites": [["Sr", "8i", 0.2463, 0.2463, 0.127], ["Zn", "2a", 0, 0, 0], ["Zn", "4c", 0, 0.5, 0], ["Sb", "4d", 0, 0.5, 0.25], ["Sb", "4e", 0, 0, 0.2512], ["Sb", "8i", 0.2455, 0.2455, 0.4305]], "relaxed_in": "r²SCAN+rVV10", "before_relaxation": {"source": "a calculated one, made by putting other elements into a structure from the Materials Project or the Crystallography Open Database and relaxing it with the learned potential PET-OMat", "space_group": "I-42m", "cell": {"a": 6.23, "c": 22.985}, "sites": [["Sr", "8i", 0.2462, 0.2462, 0.1272], ["Zn", "2a", 0, 0, 0], ["Zn", "4c", 0, 0.5, 0], ["Sb", "4d", 0, 0.5, 0.25], ["Sb", "4e", 0, 0, 0.2501], ["Sb", "8i", 0.2453, 0.2453, 0.4303]]}}, "values": {"formation_energy_eV_per_atom": -0.672, "energy_above_hull_meV_per_atom": 43, "cohesive_energy_eV_per_atom": 3.02, "band_gap_eV": 0.0, "states_at_fermi_level_per_eV_per_atom": 0.56, "unenhanced_sommerfeld_coefficient_mJ_per_K2_per_mol_of_atoms": 1.31, "density_g_per_cm3": 5.86, "volume_Å3_per_atom": 28.75, "magnetic_order": "none", "formation_energy_with_spin_orbit_eV_per_atom": -0.678, "band_gap_with_spin_orbit_eV": 0.0, "states_at_fermi_level_with_spin_orbit_per_eV_per_atom": 0.47, "dimensions_of_bonding": 3, "is_polar": false, "nearest_neighbours_Å": {"Zn–Sb": 2.69, "Sb–Sb": 3.08, "Sr–Sb": 3.34}, "neighbours": {"Sr": "8 Sb at 3.34 to 3.55 Å and 3 Zn (1 at 3.60 and 2 at 3.62 Å)", "Zn1": "4 Sb at 2.72 Å, 4 Zn at 3.08 Å and 4 Sr at 3.60 Å", "Zn2": "4 Sb at 2.69 Å, 2 Zn at 3.08 Å and 4 Sr at 3.62 Å", "Sb1": "4 Sb at 3.08 Å and 4 Sr at 3.55 Å", "Sb2": "4 Sb at 3.08 Å and 4 Sr (2 at 3.54 and 2 at 3.55 Å)", "Sb3": "3 Zn (2 at 2.69 and 1 at 2.72 Å) and 4 Sr (2 at 3.34 and 2 at 3.35 Å)"}, "lowest_mixture_of_other_formulas": [{"formula": "SrZnSb2", "space_group": "Pnma", "share_of_atoms": 0.8, "formation_energy_eV_per_atom": -0.69, "structure_is_from": "the Materials Project"}, {"formula": "SrSb2", "space_group": "P2_1/m", "share_of_atoms": 0.2, "formation_energy_eV_per_atom": -0.818, "structure_is_from": "the Materials Project"}], "energy_above_that_mixture_meV_per_atom": 43}, "notes_on_the_results": {"notes": ["No moments survive from a start with parallel spins."], "on_the_method": {"known_error": "On compounds with a large volume per atom in our tests, it missed measured formation enthalpies by 0.06 eV per atom and volumes by 1.7% on average. Its competing phases and elements may have used any of our builds. Put on one zero, their energies agreed within 0.13 meV per atom in nine of ten, but about one magnetic run in fifty ended in another state."}}, "run_times": {"relaxation_and_ground_state": ["The learned potential PET-MAD, first guess at the structure, which DFT may not use (15 atoms): 15 s on 4 vCPUs (AMD EPYC).", "r²SCAN+rVV10 single point, 4 runs (15 atoms): from 11 s (72 k-points, light settings) to 59 s (72 k-points, spin-polarised, light settings) on 4 vCPUs, summing to 2.3 min.", "r²SCAN+rVV10 relaxation (15 atoms, 100 k-points, 4 steps): 29 s on 4 vCPUs (Intel Xeon 6975P-C).", "r²SCAN+rVV10 single point with band energies (15 atoms, 100 k-points, bands at 60 k-points): 99 s on 4 vCPUs (Intel Xeon 6975P-C).", "r²SCAN+rVV10 single point with density of states (15 atoms, 75 k-points, 600-point k-mesh for the density of states): 66 s on 4 vCPUs (Intel Xeon).", "r²SCAN+rVV10+SOC single point with density of states (15 atoms, 75 k-points, 600-point k-mesh for the density of states): 90 s on 16 vCPUs (Intel Xeon).", "Together these used 47 vCPU-minutes."]}}